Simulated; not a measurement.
{"formula": "HfFeRuGe", "space_group": "F-43m", "property": "spin–orbit splittings at the band edges", "method": {"name": "r²SCAN with spin–orbit coupling", "program": "dft", "known_error": "In our tests on 11 semiconductors with no atom heavier than tellurium, r²SCAN's split-off energies were typically 5% under the measured ones (in Carrier and Wei, arXiv:cond-mat/0403409), while its gaps are usually too narrow, and its spin splittings have had only one test against measurement (Sakano et al., arXiv:1205.3005)."}, "notes": ["The bands, and so the gap, were made self-consistent with spin–orbit coupling, with no atom moved.", "The remaining notes are on the crystal's structure and ground state.", "r²SCAN puts the magnetic metals Cr, Fe and Co too low in energy beside many of their compounds, so one that has been made can seem unstable, most of all where that element is among its competing phases.", "In an intermetallic compound, boride, carbide or silicide of a transition metal, the gap in r²SCAN can be too wide as well as too narrow."], "values": {"r²SCAN_gap_without_the_coupling_eV": 0.3, "r²SCAN_gap_with_the_coupling_eV": 0.29, "valence_top_at": "Γ", "conduction_bottom_at": "X", "valence_split_off_energy_eV": 0.002, "valence_spin_splitting_meV": 0, "conduction_spin_splitting_meV": 0, "conduction_spin_splitting_coefficient_α_eV_Å": "under 0.05"}, "structure": {"cell": {"a": 6.094}, "sites": [["Hf", "4a", 0, 0, 0], ["Fe", "4c", 0.25, 0.25, 0.25], ["Ru", "4d", 0.75, 0.75, 0.75], ["Ge", "4b", 0.5, 0.5, 0.5]], "relaxed_in": "r²SCAN", "starting_structure": "a calculated one from the Open Quantum Materials Database"}, "ground_state": {"method": "r²SCAN", "program": "dft", "energy_above_hull_meV_per_atom": 227, "magnetic_order": "none"}, "notes_on_the_results": {"notes": ["Without the coupling, the valence edge at Γ is a threefold level. The coupling splits it by under 3.0 meV.", "Without the coupling, the conduction edge isn't a threefold level that lies clear of the other bands, so it gets no split-off energy.", "Spins at the valence edge: the band's two branches lie within 1 meV of each other. At Γ the level is fourfold, or nearly, so no one linear coefficient describes it.", "Spins at the conduction edge: the band's two branches lie within 1 meV of each other. Near X they have no splitting that is linear in k, or one with a coefficient under 0.05 eV Å. The fit gives about 0.033, which is too small to be resolved here."]}, "run_times": {"this_property": ["r²SCAN+SOC single point with band energies (4 atoms, 7×7×7 k-mesh, with a search for the band edges over many further k-points): 17 s on 4 vCPUs (AMD EPYC)."]}}